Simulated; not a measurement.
{"formula": "Cs2RbNpF8", "space_group": "I-4m2", "property": "electric field gradients and quadrupole couplings", "method": {"name": "r²SCAN+U (U = 1 eV on Np)", "program": "dft", "known_error": "In our tests on 74 crystals, none a known magnet or with a U, 83 quadrupole couplings lay typically 10% from the measured ones, but small ones can be far off, and in four salts with nearly degenerate d orbitals Fe's Mössbauer splittings were mostly 1.6 to 3 times too large."}, "notes": ["The gradients are for atoms at rest. Vzz is the tensor's principal value of largest size. A coupling is the size of eQVzz/h, for the isotope's tabulated quadrupole moment Q (Stone, IAEA, INDC(NDS)-0833, 2021). A site's number counts its element's sites in the structure's order.", "Spin–orbit coupling is left out, which can move the gradients at and beside Np. In our tests it moved some heavy elements' by next to nothing, and Bi's in Bi₂Se₃ by over half.", "The gradients are those of the magnetic state, whose order, uneven filling of the orbitals or slight distortion can give a site a gradient or an asymmetry that the structure's symmetry forbids. Where it makes a site's atoms differ, the largest is given. An NQR line leaves out the hyperfine field of that order, which would split it.", "The remaining notes are on the crystal's structure and ground state.", "The ground state's moments on neptunium are the spins alone, without the orbital moments that spin–orbit coupling brings. The real moments on neptunium, and their order, may be quite different, or they may vanish.", "With spin–orbit coupling a gap in r²SCAN+U is usually too narrow, so it needn't be nearer the real one than the gap without.", "r²SCAN+U can choose the wrong magnetic order, or give one to a crystal that really has none."], "caution": "The crystal's structure or ground state is in some doubt; see the notes after the results.", "structure": {"cell": {"a": 6.429, "c": 12.238}, "sites": [["Cs", "2a", 0, 0, 0], ["Cs", "2c", 0, 0.5, 0.25], ["Rb", "2b", 0, 0, 0.5], ["Np", "2d", 0, 0.5, 0.75], ["F", "16j", 0.1941, 0.3009, 0.6462]], "relaxed_in": "r²SCAN+U (U = 1 eV on Np)", "starting_structure": "a calculated one from the Alexandria database"}, "values": {"sites": {"Cs1": {"Vzz_1e21_V_per_m2": -3.63, "asymmetry": 0.17, "isotope": "133Cs", "quadrupole_coupling_size_MHz": 0.301, "highest_NQR_line_MHz": 0.064}, "Cs2": {"Vzz_1e21_V_per_m2": 12.8, "asymmetry": 0.03, "isotope": "133Cs", "quadrupole_coupling_size_MHz": 1.06, "highest_NQR_line_MHz": 0.227}, "Rb": {"Vzz_1e21_V_per_m2": -2.01, "asymmetry": 0.07, "Vzz_axis": "along c", "isotope": "87Rb", "quadrupole_coupling_size_MHz": 6.49, "highest_NQR_line_MHz": 3.25}, "Np": {"Vzz_1e21_V_per_m2": null}, "F": {"Vzz_1e21_V_per_m2": 7.09, "asymmetry": 0.22}}}, "ground_state": {"method": "r²SCAN+U", "program": "dft", "energy_above_hull_meV_per_atom": 0, "magnetic_order": "ferromagnetic", "kind_of_order_is_decided_in_this_method": false}, "notes_on_the_results": {"notes": ["In 10²¹ V/m², Vzz comes out as −18.9 (asymmetry 0.01) at Np. That isn't given as a value, since the f shell may be partly filled, and this calculation can't be relied on for which of its orbitals are filled.", "The remaining notes are on the crystal's structure and ground state.", "The magnetic order is undecided, since the lowest states are too close to rank with confidence.", "The electrons with a U may settle in several states, and this is the lowest that a search found in this cell."]}, "run_times": {"this_property": ["r²SCAN+U single point with electric field gradients (12 atoms, 144 k-points, spin-polarised): 77 s on 4 vCPUs (Intel Xeon)."]}}